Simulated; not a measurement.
{"formula": "Sc2CrNpO8", "space_group": "Cmmm", "property": "refractive index and optical absorption", "method": {"name": "r²SCAN by independent particles, moved to HSE06's gap, without excitons, local fields, phonons or spin–orbit coupling", "program": "dft", "known_error": "We have no test on magnets, and in our tests on 54 other crystals with direct gaps over 1.2 eV, it missed the refractive index measured below the gap by 3% on average."}, "notes": ["Spin–orbit coupling, which is left out, splits a partly filled f shell, and may change the gap and this spectrum markedly.", "The onsets share the error of HSE06's gap. We have no test on such magnets, and in our tests on four magnetic dioxides of actinides HSE06 missed the measured gap by 0.3 eV on average.", "The remaining notes are on the crystal's structure and ground state.", "A partly filled 5f shell has several states in r²SCAN, and a calculation can end in one that is up to 0.1 eV per atom above the lowest, with another gap and another ranking of the magnetic orders.", "The ground state's moments on neptunium are the spins alone, without the orbital moments that spin–orbit coupling brings. The real moments on neptunium, and their order, may be quite different, or they may vanish.", "r²SCAN puts the filled 5f levels of neptunium too high and the empty ones too low, so the real gap may be much wider than r²SCAN's, as it was by 1.5 to 2 eV in our tests of three dioxides.", "r²SCAN can choose the wrong magnetic order, or give one to a crystal that really has none."], "caution": "Some of these results are doubtful; see the notes after them.", "structure": {"cell": {"a": 6.595, "b": 6.798, "c": 6.34}, "sites": [["Sc", "4k", 0, 0, 0.2364], ["Cr", "2b", 0.5, 0, 0], ["Np", "2c", 0.5, 0, 0.5], ["O", "4g", 0.2177, 0, 0], ["O", "4h", 0.1956, 0, 0.5], ["O", "8n", 0, 0.3117, 0.2377]], "relaxed_in": "r²SCAN", "starting_structure": "a calculated one from the Alexandria database"}, "values": {"refractive_index_at_long_wavelengths": 2.3, "electronic_permittivity": 5.27, "refractive_index_at_589_nm": 2.41, "refractive_index_at_589_nm_by_polarisation": {"along a": 2.6, "along b": 2.15, "along c": 2.47}, "birefringence_at_long_wavelengths": 0.343, "birefringence_at_589_nm": 0.443, "abbe_number": null, "onset_of_direct_absorption_at_1_per_μm_eV": 2.81, "onset_above_band_gap_eV": 0.41, "onset_of_direct_absorption_at_10_per_μm_eV": 3.42, "direct_absorption_at_589_nm_per_μm": 0, "efficiency_of_an_ideal_solar_cell_0.5_μm_thick_by_direct_absorption_percent": 6.2}, "ground_state": {"method": "r²SCAN", "program": "dft", "energy_above_hull_meV_per_atom": 70, "magnetic_order": "antiferromagnetic"}, "notes_on_the_results": {"notes": ["Every transition is moved up by 1.78 eV, which makes the least direct gap 2.48 eV, as in HSE06. The band gap in HSE06 is 2.41 eV, and without phonons nothing is absorbed between the two.", "The transition across r²SCAN's least direct gap is forbidden or nearly so: its Kane energy 2|p|²/m is under 0.01 eV. No transition at that point up to 3.0 eV higher has a mean Kane energy of 1 eV.", "Direct absorption that is under 1 per μm, but can still matter in a thick piece, begins at the least direct gap of 2.48 eV.", "Some polarisation reaches 1 per μm at 2.80 eV, and at 3.46 eV all of them do, a spread of 0.66 eV. By axis, it is first reached at 2.81 eV along a, 2.81 eV along b and 3.42 eV along c.", "Up to 9 eV, the mean ε₂, smoothed by 0.1 eV, has peaks of 0.58 at 3.0 eV, 3.5 at 3.6 eV, 4.2 at 4.6 eV and 6.5 at 7.1 eV.", "The mean index rises by 0.1172 from 656 to 486 nm, for an Abbe number of 12.1, which doesn't count, since the crystal absorbs at or near those wavelengths.", "Sunlight (AM1.5G) offers 7.4 mA/cm² above the band gap of 2.41 eV, of which a film 500 nm thick on a mirror, with no reflection at its front, absorbs 3.2 by direct transitions. With only the radiative loss of a perfect absorber with that gap, a film's efficiency would be 6.2%. That is as uncertain as the absorption near the edge.", "The shift exceeds the gap that it corrects, so the strength of the absorption near the edge is uncertain. Where that absorption is strong, the index is uncertain too, even at long wavelengths. In a magnet one shift for all transitions is crude, and those within an ion's own shell, which colour many such crystals, are missing. With Np, spin–orbit coupling could lower the edge by anything from almost nothing to about 1.2 eV, and no value from this spectrum is corrected for that. If p, d or f levels of Np form a band edge, spin–orbit coupling mixes them, which can brighten a weak or forbidden transition, though not one that parity forbids, and can shrink the spread between polarisations. r²SCAN misplaces the f levels of Np, so the transitions from or to them are unreliable.", "The order of its spins splits polarisations that the given structure makes alike, so the spread of the onsets is unsure, and the birefringence may owe something to that order."]}, "run_times": {"this_property": ["HSE06 single point with band energies, 2 runs (24 atoms, 30 k-points, bands at 6 k-points, spin-polarised): 4.9 to 5.8 min each on 16 vCPUs (Intel Xeon).", "PBEsol+U single point, 2 runs (24 atoms, 12 k-points, spin-polarised): 15 to 48 s each on 4 vCPUs (Intel Xeon).", "PBEsol+U search for the lowest filling of the orbitals (24 atoms, 12 k-points, spin-polarised, light settings): 5.4 min on 4 vCPUs (Intel Xeon).", "r²SCAN single point with independent-particle optics, 2 runs (24 atoms, 128 k-points, spin-polarised): 1.7 min (1 k-point for the optics, 85 empty bands) and 12 min (119 empty bands, k·p interpolation between the k-points) on 16 vCPUs (Intel Xeon).", "Together these used 7.0 vCPU-hours."]}}